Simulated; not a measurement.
{"formula": "Cs3UCl7", "space_group": "Cm", "property": "relaxed structure and formation energy", "method": {"name": "r²SCAN+U (U = 1 eV on uranium)", "program": "dft", "known_error": "On oxides and halides of Ce and uranium in our tests, it missed measured formation enthalpies by 0.04 eV per atom on average."}, "notes": ["A learned potential took the relaxation's first steps, and DFT finished it. No distortion of lower symmetry was looked for, except any that an order of spins or orbitals brings, so the crystal may be unstable against one.", "The values with spin–orbit coupling rest on a further run, with no atom moved and the spins started along c. All the others leave it out.", "The hull is built from a list of measured and predicted phases of these elements, in the same method. Most of those were relaxed by a learned potential and then loosely by DFT, which in a few left the potential's cell as it was.", "The energies of the metals with a U, and of O₂, F₂ and Cl₂, each have a shift that is fitted to measured formation enthalpies.", "A label such as Cs1 counts that element's sites, in the structure's order.", "The formation energy is relative to bcc Cs, uranium's fitted energy and Cl₂'s fitted energy.", "Our list of phases has no other structure of this formula, so none was compared.", "The moments on uranium are the spins alone, without the orbital moment, which opposes the spin and is usually as large or larger. The real moments on uranium, and their order, may be quite different, or they may vanish.", "Uranium has no stable isotope, so this crystal is radioactive.", "The formation energy isn't corrected for spin–orbit coupling.", "In our tests on UO₂, CeO₂ and CeF₃, the gap in r²SCAN+U was about 1 to 3 eV too narrow (against the measured gaps in Chen and Kaltsoyannis, J. Phys. Chem. C 126, 11426, 2022; Lukens et al., Chemical Science, 2023; and Itoh et al., Journal of Luminescence, 2009).", "With spin–orbit coupling a gap in r²SCAN+U is usually too narrow, so it needn't be nearer the real one than the gap without.", "r²SCAN+U can choose the wrong magnetic order, or give one to a crystal that really has none."], "caution": "Some of these results are doubtful; see the notes after them.", "structure": {"cell": {"a": 11.64, "b": 10.56, "c": 8.792, "beta": 128.38}, "sites": [["Cs", "2a", 0, 0, 0], ["Cs", "4b", 0.015, 0.2731, 0.5866], ["U", "2a", 0.5573, 0, 0.137], ["Cl", "2a", 0.375, 0, 0.2242], ["Cl", "2a", 0.7097, 0, 1.0049], ["Cl", "2a", 0.8376, 0, 0.5066], ["Cl", "4b", 0.1225, 0.2607, 0.2932], ["Cl", "4b", 0.375, 0.1597, 0.836]], "relaxed_in": "r²SCAN+U (U = 1 eV on uranium)", "before_relaxation": {"source": "a calculated one from the Alexandria database", "space_group": "Cm", "cell": {"a": 11.681, "b": 10.913, "c": 8.749, "beta": 128.15}, "sites": [["Cs", "2a", 0, 0, 0], ["Cs", "4b", 0.0045, 0.2686, 0.5677], ["U", "2a", 0.5498, 0, 0.1196], ["Cl", "2a", 0.376, 0, 0.2212], ["Cl", "2a", 0.6986, 0, 0.9821], ["Cl", "2a", 0.8282, 0, 0.4898], ["Cl", "4b", 0.1148, 0.266, 0.2725], ["Cl", "4b", 0.3639, 0.1526, 0.8207]]}}, "values": {"formation_energy_eV_per_atom": -2.225, "energy_above_hull_meV_per_atom": 51, "band_gap_eV": 1.76, "gap_is_direct": true, "least_direct_gap_eV": 1.76, "density_g_per_cm3": 3.47, "volume_Å3_per_atom": 38.51, "magnetic_order": "ferromagnetic", "kind_of_order_is_decided_in_this_method": false, "net_moment_μB_per_formula_unit": 2.0, "band_gap_with_spin_orbit_eV": 1.6, "dimensions_of_bonding": 3, "is_polar": true, "nearest_neighbours_Å": {"U–Cl": 2.66, "Cs–Cl": 3.36}, "neighbours": {"Cs1 and Cs2": "7 Cl at 3.36 to 3.81 Å", "U": "7 Cl at 2.66 to 2.84 Å", "Cl1, Cl2, Cl3, Cl4 and Cl5": "1 U at 2.66 to 2.84 Å and 3 Cs at 3.36 to 3.81 Å"}, "lowest_mixture_of_other_formulas": [{"formula": "Cs2UCl6", "space_group": "P-3m1", "share_of_atoms": 0.818, "formation_energy_eV_per_atom": -2.285, "structure_is_from": "the Materials Project"}, {"formula": "CsCl", "space_group": "Pm-3m", "share_of_atoms": 0.182, "formation_energy_eV_per_atom": -2.236, "structure_is_from": "the Materials Project"}], "energy_above_that_mixture_meV_per_atom": 51}, "notes_on_the_results": {"notes": ["The magnetic order is undecided, since the lowest states are too close to rank with confidence. The spins lie 7.8 Å or more apart and hardly couple, so they would be paramagnetic at all but the lowest temperatures.", "An order of the f orbitals strains the crystal by up to 0.4% and shifts atoms by up to 0.03 Å, which is averaged out in the structure that is given. Before that averaging, U has 7 Cl at 2.66 to 2.84 Å.", "Occupations of the f shells' natural orbitals, out of 1 for each spin, with U = 1 eV on uranium: U, majority 1.00, 0.99, 0.12, 0.10, 0.07, 0.06, 0.03 and minority 0.09, 0.07, 0.06, 0.05, 0.04, 0.02 × 2. These 5f orbitals are found without spin–orbit coupling, which would mix them, so the real states are combinations of them.", "The electrons with a U may settle in several states, and this is the lowest that a search found in this cell. The orbitals with a U have less symmetry than the starting structure, and the atoms were free to follow.", "The band gap is direct, at the zone-boundary point k = (0.5, 0.5, −0.5). Both edges of the gap belong to the majority spin. The valence bands are as high at the zone-boundary point k = (1, 0, −0.5), to within 0.01 eV. Here k is in the reciprocal axes of the conventional cell."]}, "run_times": {"relaxation_and_ground_state": ["The learned potential PET-OMat, first guess at the structure, which DFT may not use (11 atoms): 10 s on 4 vCPUs (AMD EPYC).", "r²SCAN+U single point, 8 runs (11 atoms): from 25 s (3×3×3 k-mesh, light settings) to 5.8 min (3×3×3 k-mesh, spin-polarised) on 4 vCPUs (Intel Xeon), summing to 17 min.", "r²SCAN+U single point, 14 runs (spin-polarised, light settings): from 17 s (11 atoms, 36 k-points) to 54 s (22 atoms, 24 k-points) on 16 vCPUs, summing to 6.8 min.", "r²SCAN+U search for the lowest filling of the orbitals, 3 runs (11 atoms, 8 k-points, spin-polarised, light settings): 30 s to 4.6 min each on 4 vCPUs (Intel Xeon), summing to 7.5 min.", "r²SCAN+U relaxation, 6 runs (spin-polarised): from 3.6 min (11 atoms, 3×3×3 k-mesh, 6 steps) to 11 min (11 atoms, 3×3×3 k-mesh, 16 steps) on 16 vCPUs (Intel Xeon), summing to 40 min.", "r²SCAN+U single point with band energies, 3 runs (11 atoms, spin-polarised): from 35 s (3×3×3 k-mesh, bands at 17 k-points) to 3.0 min (120 k-points, bands at 124 k-points) on 16 vCPUs (Intel Xeon), summing to 5.6 min.", "r²SCAN+U+SOC single point with band energies, 2 runs (11 atoms, 3×3×3 k-mesh): 7.8 min (bands at 17 k-points) and 31 min (with a search for the band edges over many further k-points) on 16 vCPUs (Intel Xeon).", "Together these used 26 vCPU-hours."]}}